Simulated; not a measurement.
{"formula": "Cu6WSiS8", "space_group": "P6_3mc", "property": "band gap under pressure", "method": {"name": "r²SCAN, from cells of slightly less and more volume with the shape and atoms relaxed, at 0 K", "program": "dft", "known_error": "In our tests of r²SCAN on nine mostly stiff crystals without moments, the gap's dE/d ln V was on average 1.0 eV from the measured one and its dE/dP 7 meV per GPa, though a soft crystal's error per GPa can be many times that."}, "notes": ["The slopes leave out spin–orbit coupling, which can change them.", "The remaining notes are on the crystal's structure and ground state.", "r²SCAN puts Cu's and Ag's filled d levels too high, so such a compound's gap is typically 0.6 to 1.1 eV too narrow, and can close."], "caution": "Some of these results are doubtful; see the notes after them.", "values": {"gap_slope_with_pressure_meV_per_GPa": -14.2, "gap_slope_with_log_volume_eV": 0.97, "least_direct_gap_slope_with_log_volume_eV": null, "hydrostatic_bulk_modulus_GPa": 68.0}, "structure": {"cell": {"a": 7.459, "c": 12.28}, "sites": [["Cu", "6c", 0.1599, 0.8401, 0], ["Cu", "6c", 0.4962, 0.5038, 0.2494], ["W", "2b", "1/3", "2/3", 0.8773], ["Si", "2a", 0, 0, 0.246], ["S", "2a", 0, 0, 0.4205], ["S", "2b", "1/3", "2/3", 0.6939], ["S", "6c", 0.1581, 0.8419, 0.1864], ["S", "6c", 0.4982, 0.5018, 0.9377]], "relaxed_in": "r²SCAN", "starting_structure": "a guess, made by putting other elements into another crystal's structure, and relaxing or resizing it with learned potentials"}, "ground_state": {"method": "r²SCAN", "program": "dft", "energy_above_hull_meV_per_atom": 0, "band_gap_eV": 1.43, "band_gap_with_spin_orbit_eV": 1.34, "magnetic_order": "none"}, "notes_on_the_results": {"notes": ["With 2% less and more volume (steps of 0.02 in ln V), and the shape and atoms relaxed, the pressure changes by +1.43 and −1.29 GPa, which is a bulk modulus of 68.0 GPa. Each 1% of volume changes a by 0.36% and c by 0.29%.", "The r²SCAN gap changes by −20 meV when squeezed and by +18 meV when stretched, so dE/d ln V is 0.97 eV and dE/dP is −14.2 meV per GPa.", "The least direct gap is given no slope, since the cell folds the bands of a smaller one.", "A slope of under 1 eV in the volume is within the method's error, so even its sign is unsure."]}, "run_times": {"this_property": ["r²SCAN relaxation in a fixed cell, 5 runs (32 atoms, 75 k-points): from 28 s (1 step) to 45 s (5 steps) on 16 vCPUs (AMD EPYC), summing to 3.0 min.", "r²SCAN single point with band energies, 3 runs (32 atoms, 18 k-points, bands at 26 k-points): 23 to 28 s each on 16 vCPUs (AMD EPYC), summing to 77 s.", "Together these used 69 vCPU-minutes."]}}